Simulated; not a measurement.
{"formula": "NaSnBrF2", "space_group": "P2_1/m", "property": "Mössbauer parameters", "of": {"nucleus": "119Sn"}, "method": {"name": "r²SCAN", "program": "dft", "known_error": "In our tests its isomer shifts missed 27 measured ones by 0.12 mm/s on average, and its splittings were typically a quarter off, and too large for tin(II)."}, "notes": ["The parameters are for atoms at rest. Velocities are for the γ ray of 23.87 keV. The splitting has the sign of eQVzz, for the excited level's tabulated quadrupole moment Q of −132 mb (Stone, IAEA, INDC(NDS)-0833, 2021).", "The isomer shift is against CaSnO₃ or SnO₂, from the density at the nucleus by a straight line that is fitted to the measured shifts of 27 sites. How well it ranks similar crystals hasn't been tested.", "Spin–orbit coupling is left out, which can move the gradients at and beside Sn. In our tests it moved some heavy elements' by next to nothing, and Bi's in Bi₂Se₃ by over half.", "The remaining notes are on the crystal's structure and ground state.", "The gap of a halide in r²SCAN is typically 25 to 35% too narrow, by our tests."], "structure": {"cell": {"a": 6.611, "b": 4.003, "c": 7.992, "beta": 101.88}, "sites": [["Na", "2e", 0.171, 0.25, 0.4152], ["Sn", "2e", 0.2061, 0.25, 0.8886], ["Br", "2e", 0.5822, 0.25, 0.3166], ["F", "2e", 0.9767, 0.25, 0.1105], ["F", "2e", 0.9994, 0.25, 0.6531]], "relaxed_in": "r²SCAN", "starting_structure": "a calculated one from the Alexandria database"}, "values": {"sites": {"Sn": {"isomer_shift_mm_per_s": 3.82, "quadrupole_splitting_mm_per_s": 1.44, "Vzz_1e21_V_per_m2": -17.3, "asymmetry": 0.18, "Vzz_axis": "towards a neighbouring F"}}}, "ground_state": {"method": "r²SCAN", "program": "dft", "energy_above_hull_meV_per_atom": 11, "magnetic_order": "none"}, "notes_on_the_results": {"notes": ["By Löwdin's projections, Sn's valence shell holds 1.83 s and 1.20 p electrons, of which the p orbital along the axis of Vzz holds 0.46 electrons, and the two across it 0.37 each on average. These counts move charge from anions to cations, so they compare only between sites with like neighbours, and to about 0.03 electron. In our tests an imbalance of under 0.2 electron followed the gradient poorly. In a few test crystals an s electron was worth about +3.6 mm/s of shift, and a p electron −0.4."]}, "run_times": {"this_property": ["r²SCAN single point with electric field gradients (10 atoms, 180 k-points): 17 s on 4 vCPUs (Intel Xeon).", "r²SCAN single point (10 atoms, 180 k-points): 24 s on 4 vCPUs (Intel Xeon).", "Together these used 2.7 vCPU-minutes."]}}